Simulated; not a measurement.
{"formula": "Cs3LaPm2S6", "space_group": "C2/m", "property": "refractive index and optical absorption", "method": {"name": "r²SCAN+rVV10 by independent particles, moved to HSE06's gap, without excitons, local fields, phonons or spin–orbit coupling", "program": "our DFT code", "known_error": "We have no test with 4f electrons held in the core, and in our tests on 54 other crystals with direct gaps over 1.2 eV, it missed the refractive index measured below the gap by 3% on average."}, "notes": ["The 4f electrons of Pm are held in the core, so every transition from or to them is missing, and the real crystal can absorb light below these onsets. r²SCAN+rVV10 misplaces the f levels of La, so the transitions from or to them are unreliable.", "The onsets share the error of HSE06's gap. In our tests on six semiconductors with 4f electrons in the core, HSE06's gap was narrower than the measured one, mostly an edge of absorption, by 0.35 eV on average and by up to 0.6.", "Coordinates of k are in the reciprocal axes of the conventional cell.", "The remaining notes are on the crystal's structure and ground state.", "Pm is calculated as trivalent, with its 4f electrons held in the core, so their moment and levels are left out. Its PAW file is pslibrary's, regenerated with an added f projector that was set by agreement with VASP.", "The gap in r²SCAN+rVV10 is usually too narrow, but the 4f levels that are left out, above all Pr's and Tb's, can really lie inside a wide gap, and make the real one narrower still."], "structure": {"cell": {"a": 7.309, "b": 12.659, "c": 8.404, "beta": 106.85}, "sites": [["Cs", "2a", 0, 0, 0], ["Cs", "4g", 0, 0.3341, 0], ["La", "2d", 0, 0.5, 0.5], ["Pm", "4h", 0, 0.1667, 0.5], ["S", "4i", 0.2234, 0, 0.6878], ["S", "8j", 0.2324, 0.3304, 0.6882]], "relaxed_in": "r²SCAN+rVV10", "starting_structure": "a calculated one from the Alexandria database"}, "values": {"refractive_index_at_long_wavelengths": 2.17, "electronic_permittivity": 4.69, "refractive_index_at_589_nm": 2.27, "refractive_index_at_589_nm_by_polarisation": {"perpendicular to the ab plane": 2.21, "along b": 2.3, "along a": 2.3}, "birefringence_at_long_wavelengths": 0.075, "birefringence_at_589_nm": 0.094, "abbe_number": 14, "onset_of_direct_absorption_at_1_per_μm_eV": 3.44, "onset_above_band_gap_eV": 0.33, "onset_of_direct_absorption_at_10_per_μm_eV": 3.62, "direct_absorption_at_589_nm_per_μm": 0, "efficiency_of_an_ideal_solar_cell_0.5_μm_thick_by_direct_absorption_percent": 1.4}, "ground_state": {"method": "r²SCAN+rVV10", "program": "our DFT code", "energy_above_hull_meV_per_atom": 3, "magnetic_order_without_4f_moments": "none"}, "notes_on_the_results": {"notes": ["Every transition is moved up by 0.61 eV, which makes the least direct gap 3.32 eV, as in HSE06. The band gap in HSE06 is 3.11 eV, and without phonons nothing is absorbed between the two.", "The transition across r²SCAN+rVV10's least direct gap, at a point near k = (0.5, 0.39, −0.5), is forbidden or nearly so: its Kane energy 2|p|²/m is under 0.01 eV. The first transition at that point whose mean Kane energy is 1 eV or more lies 0.17 eV higher.", "The polarisations' onsets lie close together: their spread, from where one reaches 1 per μm to where all do, is 0.02 eV.", "Up to 10 eV, the mean ε₂, smoothed by 0.1 eV, has peaks of 4.8 at 4.4 eV and 8.8 at 7.6 eV.", "Sunlight (AM1.5G) offers 1.3 mA/cm² above the band gap of 3.11 eV, of which a film 500 nm thick on a mirror, with no reflection at its front, absorbs 0.5 by direct transitions. With only the radiative loss of a perfect absorber with that gap, a film's efficiency would be 1.4%."]}, "run_times": {"this_property": ["Our DFT code, HSE06 single point with band energies (12 atoms, 30 k-points, bands at 7 k-points): 5.4 min on 16 vCPUs (Intel Xeon).", "Our DFT code, r²SCAN+rVV10 single point with independent-particle optics (12 atoms, 48 k-points, 135 bands, k·p interpolation between the k-points): 1.9 min on 4 vCPUs (Intel Xeon).", "Our DFT code, r²SCAN+rVV10 single point with independent-particle optics (12 atoms, 48 k-points, 1 k-point for the optics, 50 empty bands): 49 s on 4 vCPUs (Intel Xeon).", "Together these used 97 vCPU-minutes."]}}